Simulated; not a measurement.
{"formula": "HgCd2F6", "space_group": "P4_2/mnm", "property": "orbital make-up of the electronic states", "method": {"name": "r²SCAN, with Löwdin's projections of the states", "program": "our DFT code", "known_error": "In our tests on 61 crystals, our DFT code and VASP agreed within 0.05 eV on a centre and 1 point on a share nine times in ten, but another choice of orbitals often changes a share by 10 to 60% of itself, and typically moves a centre by 0.1 eV, or by 0.3 for an early metal's d and 0.7 for a metal's p."}, "notes": ["Our DFT code projects the states on free atoms' orbitals, made orthogonal by Löwdin's method, and our own script averages over energy, so counts and shares are approximate.", "A shell's centre is the mean energy of the middle 80% of its filled states, over all its element's atoms, and its marks are the means around their 10% and 90% points. Its count includes its share of the bonds, so a formally empty shell has one too.", "What a shell has below the lowest energy that is counted, as in the 2s bands of N, O and F, is left out, so its count can be short.", "In our tests against measurement (in arXiv:1505.05245 and arXiv:2007.11150), r²SCAN put the d states of Zn and Cd 1.6 to 3.2 eV too high.", "Energies are from the valence-band top, and states are counted down to −12 eV, or −17 for Hg 5d and Cd 4d. A shell may have gaps between its marks, so its centre is a mean and needn't be a level. Weight in a distant band can pull a mark far out, and the centre too.", "The shares of the highest filled and the lowest empty state are means over any states that are degenerate with them. Those within 0.3 eV can differ, since a flatter band nearby can outweigh that state.", "These states are calculated without spin–orbit coupling, which would split Hg 5d.", "The remaining notes are on the crystal's structure and ground state.", "The gap of a halide in r²SCAN is typically 25 to 35% too narrow, by our tests.", "With spin–orbit coupling a gap in r²SCAN is usually too narrow, so it needn't be nearer the real one than the gap without."], "caution": "Some of these results are doubtful; see the notes after them.", "values": {"filled_shells": {"Hg 5d": {"electrons_per_atom": 9.9, "centre_eV": -3.55, "lower_mark_eV": -4.8, "upper_mark_eV": -0.8}, "Cd 4d": {"electrons_per_atom": 9.9, "centre_eV": -5.18, "lower_mark_eV": -6.0, "upper_mark_eV": -2.7}, "F 2p": {"electrons_per_atom": 5.8, "centre_eV": -2.3, "lower_mark_eV": -4.9, "upper_mark_eV": -0.8}}, "shares_within_0.3_eV_of_the_valence_band_top_percent": {"F 2p": 66, "Hg 5d": 26, "Cd 4d": 7, "the rest": 1}, "shares_within_0.3_eV_of_the_conduction_band_bottom_percent": {"F 2p": 6, "the rest": 94}, "shares_of_the_highest_filled_state_percent": {"F 2p": 64, "Hg 5d": 22, "Cd 4d": 14, "the rest": 1}, "shares_of_the_lowest_empty_state_percent": {"F 2p": 3, "the rest": 97}}, "structure": {"cell": {"a": 5.136, "c": 10.729}, "sites": [["Hg", "2a", 0, 0, 0], ["Cd", "4e", 0, 0, 0.3332], ["F", "4f", 0.3122, 0.3122, 0], ["F", "8j", 0.3045, 0.3045, 0.3282]], "relaxed_in": "r²SCAN", "starting_structure": "a calculated one from the Alexandria database"}, "ground_state": {"method": "r²SCAN", "program": "our DFT code", "energy_above_hull_meV_per_atom": 51, "magnetic_order": "none"}, "notes_on_the_results": {"notes": ["The rest of the states lies in shells that aren't named, such as most elements' outer s, or in no orbital, as between the atoms. At the conduction-band bottom it is so large that the named shells are a poor description. Most metals' empty p shells aren't projected on, so their neighbours' counts and shares take in part of that weight."]}, "run_times": {"this_property": ["Our DFT code, r²SCAN single point with density of states (18 atoms, 75 k-points, 726-point k-mesh for the density of states): 15 s on 16 vCPUs (Intel Xeon)."]}}